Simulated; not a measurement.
{"formula": "RbPuSnBr6", "space_group": "P312", "property": "magnetic ordering temperature, exchange couplings and magnons", "method": {"name": "r²SCAN+U (U = 1 eV on Pu) fit to collinear orders' energies, with a classical Monte Carlo", "program": "The DFT code and UppASD 6.0.2", "known_error": "Our tests had too few crystals with such spins to give its error."}, "notes": ["These values belong to the calculated collinear order, which may well not be the real one, and another order would have others.", "The couplings are from the energies of collinear orders, with the relaxed crystal held. 10 runs were made, in cells of up to 36 atoms. The k-meshes have 12 to 18 points. The order's distortion, which is averaged out of the structure, is left out of these runs too. It lowers the calculated order, so the model can understate that order's stability and its ordering temperature.", "The remaining notes are on the crystal's structure and ground state.", "r²SCAN+U can choose the wrong magnetic order, or give one to a crystal that really has none.", "With a U, an order of the f orbitals can distort a crystal far more than it really does."], "caution": "Some of these results are doubtful; see the notes after them.", "structure": {"cell": {"a": 7.662, "c": 7.282}, "sites": [["Rb", "1a", 0, 0, 0], ["Pu", "1d", "1/3", "2/3", 0.5], ["Sn", "1f", "2/3", "1/3", 0.5], ["Br", "6l", 0.009, 0.3741, 0.2727]], "relaxed_in": "r²SCAN+U (U = 1 eV on Pu)", "starting_structure": "a calculated one from the Alexandria database"}, "values": {"curie_temperature_K": null}, "ground_state": {"method": "r²SCAN+U", "program": "dft", "energy_above_hull_meV_per_atom": 16, "magnetic_order": "ferromagnetic", "kind_of_order_is_decided_in_this_method": false}, "notes_on_the_results": {"notes": ["The fit is too poor for any of the figures below to be given as a value. Such a misfit comes from couplings of more than two spins, from orbitals that are filled differently in different orders, or from longer couplings than could be fitted.", "They are fitted to E = −Σ J e·e over pairs of unit vectors, so a positive J favours parallel spins. There are 2 couplings, out to 7.7 Å, which take in those of longer bonds. Of the couplings, 1 is too small to tell from none, and taken as none. The fit misses the energies by 0.00 meV per spin, where those energies span 0.01 meV per spin. The spins are Pu 5.0 μB, by the orders' net moments. Spin–orbit coupling is left out, and the functional describes the f moments of Pu badly, so what follows may be far from the truth.", "No coupling reaches 0.01 meV, so its spins are as good as free, and there are no values.", "The remaining notes are on the crystal's structure and ground state.", "The crystal's relaxation began in space group C2 with 9 atoms in the primitive cell, and ended within 0.03 Å of the higher symmetry of space group P312.", "The ground state's moments on plutonium are the spins alone, without the orbital moments that spin–orbit coupling brings. The real moments on plutonium, and their order, may be quite different, or they may vanish.", "The magnetic order is undecided, since the lowest states are too close to rank with confidence. The spins lie 7.3 Å or more apart and hardly couple, so they would be paramagnetic at all but the lowest temperatures.", "An order of the f orbitals strains the crystal by up to 0.3% and shifts atoms by up to 0.02 Å, which is averaged out in the structure that is given."]}, "run_times": {"this_property": ["r²SCAN+U single point, 6 runs (spin-polarised): from 77 s (18 atoms, 18 k-points) to 8.7 min (36 atoms, 12 k-points) on 16 vCPUs (Intel Xeon), summing to 23 min.", "r²SCAN+U single point, 4 runs (18 atoms, 18 k-points, spin-polarised): 2.8 to 7.5 min each on 4 vCPUs (Intel Xeon), summing to 21 min.", "Together these used 7.5 vCPU-hours."]}}